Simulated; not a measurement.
{"fragment": "CCO", "formula": "C2O", "face": "Ir(211)", "about": "Part of a network of reactions for the thermal atomic layer deposition of Ir on itself. The slab was cut from the crystal at rev-vdW-DF2's lattice (a = 3.859 Å), and is 8.5 Å thick, with its lowest 50% of atoms held. It has (111) terraces three atoms wide, between (100) steps. In rev-vdW-DF2's tests of this slab with Cl, CO and an adatom, a finer k-mesh than the energies' moved an energy of adsorption by up to 0.008 eV (0.4%), a wider cell (where the site was the same) by 0.009 eV (0.5%), and more held layers by 0.02 eV (1.2%), where the percentages are of those energies' mean size.", "method": "Plane-wave PAW DFT. rev-vdW-DF2 made the structures and vibrations, from starts that learned potentials proposed, and r²SCAN+rVV10, optB88-vdW and RPBE are single points on those structures. optB88-vdW is close kin to rev-vdW-DF2, so their agreement shows little, and RPBE has no dispersion, so it binds large fragments too weakly. A star marks what is adsorbed. Each fragment is alone in its cell on a clean face, where a film that grows is crowded and rough. Energies are electronic, with no zero-point energy unless they say so. The slab is Ir72, with its lowest 36 atoms held, in a cell of 1.09 nm² by 25 Å, with a dipole correction. Its k-mesh is 2×2 shifted for structures and 3×3 shifted for energies, which are extrapolated from a Gaussian smearing of 0.2 eV. Each energy had a search for lower electronic states. rev-vdW-DF2's also tested for a magnet, and the other methods have spin only where it found one. Free molecules and solids were relaxed in rev-vdW-DF2 too, in cells and meshes of their own, and each method has one cutoff for them and the slab. Atoms count as bonded within 1.22 times the sum of their covalent radii plus 0.1 Å, and hollows of different stacking aren't told apart. Wavenumbers are with the slab held still, so by the reduced mass the stretch of a bond to one of its atoms is too low, by up to about half where that atom is much the lighter.", "search": "The learned potential PET-MAD relaxed 112 starts, which were made by docking it at random sites. It then tried 64 changes to the lowest. Another learned potential relaxed 144 more starts. DFT relaxed 5 of the proposed structures.", "known_errors": ["Against 9 binding energies of H, O and small molecules on Ru, Rh and Ir, derived from measurements, the mean absolute error was 0.33 eV (29% of the mean size) in rev-vdW-DF2, 0.49 (43%) in r²SCAN+rVV10, 0.33 (29%) in optB88-vdW and 0.29 (25%) in RPBE. In rev-vdW-DF2, all of them were too strong. RPBE's error is mostly that of NH₃ and two alkanes, which it binds too weakly or not at all. In rev-vdW-DF2, 7 differences between them of over 0.2 eV (0.61 on average) were 25% off, and 100% had the right sign. So rev-vdW-DF2 missed our pass mark (0.2 eV and 25%, with differences under 50% off and 85% right in sign). Trends between faces are barely tested. No measured case had a halogen, a precursor or a large ligand, or was on Mo or a compound.", "No measured case had B, Si, P, a bare cluster or a C–C scission, and the error in an energy of formation grows with each atom.", "A random 75 early fragments were searched again, about three times as hard and from another seed. In rev-vdW-DF2 that found a state over 0.1 eV lower (3% of a mean formation energy) in 6 of them, by at most 0.8 eV. The larger ones among them had had about 50 to 65 starts on PET-MAD, where later ones have 112."], "formation_energy_eV": {"reaction": "2 CH4(g) + H2O(g) → CCO* + 5 H2(g)", "rev-vdW-DF2": 2.63, "r²SCAN+rVV10": 2.87, "optB88-vdW": 2.7, "RPBE": 3.44, "range": "0.81 eV, 28% of their mean size (0.24 eV without RPBE)", "signs": "agree"}, "in_rev-vdW-DF2": {"bonded": "C to 3 Ir; C to 1 Ir", "bonds_to_the_slab_Å": {"C1–Ir(s)": [2.03, 2.03, 2.05], "C2–Ir(s)": [2.14]}, "own_bonds_Å": {"C1–C2": 1.49, "C2–O3": 1.21}, "bader_charge_e": -0.54, "bader_charges_e": {"C1": -0.36, "C2": 0.84, "O3": -1.03}, "work_function_eV": {"clean": 5.53, "with_it": 5.91}, "d_band_centre_of_the_bonded_atoms_when_clean_eV": -2.16, "largest_move_of_a_slab_atom_Å": 0.14, "wavenumbers_cm-1": "67 184 308 368 431 490 610 932 1658", "poses_and_their_eV_above_it_on_the_structures_mesh": [["C to 3 Ir; C to 1 Ir", 0.0], ["C to 3 Ir", 0.07], ["C to 4 Ir; C to 1 Ir", 0.07], ["C to 3 Ir; C to 1 Ir", 0.11]], "structure_Å": "C1 0.00 0.00 0.11; C2 -0.90 -0.57 1.15; O3 -0.91 -0.51 2.35; Ir(s) -1.26 0.65 -1.37; Ir(s) 0.91 -1.14 -1.30; Ir(s) 1.22 1.47 -0.58; Ir(s) -2.63 -1.17 0.04"}, "run_times": ["a search for a fragment's poses with the learned potential PET-MAD (75 atoms): 380 s on 16 vCPUs (AMD EPYC).", "relaxations with a learned potential, and not DFT (75 atoms): 21 s on one shared H100.", "rev-vdW-DF2 relaxation of a slab, 6 runs (72 to 75 atoms): 37 to 145 s each on 16 vCPUs (AMD EPYC, Intel Xeon).", "rev-vdW-DF2 single point on a slab, with a search for lower electronic states, 4 runs (72 to 75 atoms): 23 to 951 s each on 16 vCPUs (AMD EPYC, Intel Xeon).", "r²SCAN+rVV10 single point on a slab, with a search for lower electronic states, 2 runs (72 to 75 atoms): 120 to 663 s each on 16 vCPUs (AMD EPYC, Intel Xeon).", "optB88-vdW single point on a slab, with a search for lower electronic states, 2 runs (72 to 75 atoms): 48 to 71 s each on 16 vCPUs (AMD EPYC).", "RPBE single point on a slab, with a search for lower electronic states, 2 runs (72 to 75 atoms): 37 to 137 s each on 16 vCPUs (AMD EPYC, Intel Xeon).", "rev-vdW-DF2 force constants of an adsorbate by finite differences in the DFT code (75 atoms): 325 s on 16 vCPUs (AMD EPYC)."]}